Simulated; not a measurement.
{"formula": "Na2ZnPo2", "space_group": "Ibam", "property": "band gap", "method": {"name": "HSE06, without phonons or spin–orbit coupling, but for the values that name the coupling", "program": "dft", "known_error": "We have no test against measurement on compounds of Po or At, and in our tests on 56 of Tl, Pb or Bi, HSE06 without spin–orbit coupling missed the measured gap by 0.5 eV on average, and was usually too wide."}, "notes": ["The change that spin–orbit coupling makes to the gap is from HSE06 made self-consistent with it.", "The gap with the coupling is the one to compare with measurement.", "In our tests on 16 gaps under 4 eV, HSE06 with the coupling was 0.2 eV narrower than measured on average, and it can be 1 eV narrower in an ionic crystal.", "The remaining notes are on the crystal's structure and ground state.", "Nearly all the compounds of Po from which the hull is built are copies of like elements' compounds, so a missing competing phase is likelier than usual."], "structure": {"cell": {"a": 6.992, "b": 12.949, "c": 6.672}, "sites": [["Na", "8j", 0.1789, 0.3718, 0], ["Zn", "4a", 0, 0, 0.25], ["Po", "8j", 0.2165, 0.1239, 0]], "relaxed_in": "r²SCAN+rVV10", "starting_structure": "a calculated one, made by putting other elements into a structure from the Materials Project or the Crystallography Open Database, with its cell estimated from like compounds, by learned potentials and a fit to DFT's volumes"}, "values": {"band_gap_eV": 1.58, "gap_type": "direct", "valence_top_at": "Γ", "conduction_bottom_at": "Γ", "least_direct_gap_eV": 1.58, "band_gap_with_spin_orbit_eV": 0.77, "least_direct_gap_with_spin_orbit_eV": 0.77}, "ground_state": {"method": "r²SCAN+rVV10", "program": "dft", "energy_above_hull_meV_per_atom": 0, "band_gap_eV": 1.44, "band_gap_with_spin_orbit_eV": 0.73, "magnetic_order": "none"}, "run_times": {"this_property": ["HSE06 single point with band energies (10 atoms, 4×4×4 k-mesh, bands at 1 k-point): 32 s on 16 vCPUs (AMD EPYC).", "HSE06 single point (10 atoms, 16 k-points): 15 s on 16 vCPUs (AMD EPYC).", "HSE06+SOC single point (10 atoms, 16 k-points): 2.4 min on 16 vCPUs (AMD EPYC).", "Together these used 51 vCPU-minutes."]}}